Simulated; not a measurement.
{"formula": "Mg2CdZn2S5", "space_group": "I-4m2", "property": "large polarons", "method": {"name": "r²SCAN, by Fröhlich's model and Feynman's solution of it, from the band masses, the Born charges and the vibrations at Γ", "program": "dft", "known_error": "In our tests on six simple semiconductors and halides, the electrons' coupling lay within 20% of the value that follows from measurements in five (listed by Devreese, arXiv:cond-mat/0004497) and was half of it in CuCl (whose measured phonon we took from memory), and holes, edges of d or f bands and compounds of Pb, Bi or Po weren't tested."}, "notes": ["Masses are in electron masses, at the polar phonons' energy from each band edge, and α is the Fröhlich coupling. The model leaves out short-range forces, which can trap a carrier whatever its α.", "The remaining notes are on the crystal's structure and ground state.", "The gap in r²SCAN is typically 20 to 30% too narrow, by our tests."], "structure": {"cell": {"a": 3.943, "c": 28.148}, "sites": [["Mg", "4e", 0, 0, 0.3931], ["Cd", "2a", 0, 0, 0], ["Zn", "4e", 0, 0, 0.2041], ["S", "2c", 0, 0.5, 0.25], ["S", "4f", 0, 0.5, 0.0562], ["S", "4f", 0, 0.5, 0.6581]], "relaxed_in": "r²SCAN", "starting_structure": "a calculated one, made by putting other elements into a structure from the Materials Project or the Crystallography Open Database and relaxing it with the learned potential PET-OMat"}, "values": {"electron_frohlich_coupling": 0.724, "electron_polaron_binding_meV": 31, "electron_polaron_mass_m_e": 0.27, "hole_frohlich_coupling": null, "hole_polaron_binding_meV": null, "hole_polaron_mass_m_e": null, "mean_longitudinal_polar_phonon_meV": 43}, "ground_state": {"method": "r²SCAN", "program": "dft", "energy_above_hull_meV_per_atom": 26, "magnetic_order": "none"}, "notes_on_the_results": {"notes": ["ε∞ is 4.70 and ε₀ is 7.73, and 1/ε∞ − 1/ε₀, as a mean over directions, is 0.0837. The longitudinal polar modes that screen most lie between 35 and 51 meV.", "Electrons, at Γ: the conductivity mass is 0.23, and α uses ⟨√m⟩² = 0.23. Summed over the polar modes, α is 0.72, and with a mean phonon of 43 meV the length √(ħ/2mω) is 19.7 Å. The polaron is bound by 31.3 meV, and its mass is 0.27.", "Holes, at Γ: the conductivity mass is 1.5, and α uses ⟨√m⟩² = 1.4, over 2 bands. Summed over the polar modes, α is 1.79, and with a mean phonon of 43 meV the length √(ħ/2mω) is 7.9 Å. The polaron is bound by 78.7 meV, and its mass is 2.2. The bands' mixing, which is left out, would make the polaron heavier. By direction and band, the masses run from about 0.33 to 13 or more, so one mass stands for them only roughly. The conductivity mass and the polaron's mass are unsure, since they depend on how the band is interpolated and averaged between the calculated directions. The band is no ellipsoid, and by a rough estimate its warping could change the polaron's mass by over a fifth. None of these numbers for the holes counts as a value, since in some directions their band turns back short of the energy at which its mass is fitted, so that the fitted masses jump from one direction to the next, and since in r²SCAN another valley, or a flat stretch of the band, lies within 0.05 eV of their edge, and the model leaves that out. By another interpolation of the bands, summed over the whole zone with any other valleys, the conductivity mass is about 1.3 instead.", "Each band within 0.12 eV of an edge is calculated out to 0.4 Å⁻¹ from it, and interpolated smoothly between the calculated directions. The conductivity mass is from the carriers' mean squared speed in those bands, by Boltzmann's weights. Their kT is set to two fifths of the phonons' energy, so that a parabolic band's current would be carried at that energy.", "For the coupling and the range of masses, a band is taken as a parabola in each direction, which understates α and the polaron's mass where it flattens further out. Where it doesn't reach the phonons' energy, the parabola is fitted where it comes nearest to that, and is rough. In the coupling, a split-off band counts by its Boltzmann factor at 300 K, or is left out if it's over 0.04 eV away and flat in some direction. A polaron's mass is the conductivity mass times the factor that Feynman's whole solution gives for the ellipsoid that best fits its band."]}, "run_times": {"this_property": ["r²SCAN DFPT Γ-point phonons, permittivity and Born charges with their ground state (10 atoms, 81 k-points, further k-points of its own for the field's response): 95 s on 4 vCPUs (Intel Xeon Platinum 8488C).", "r²SCAN single point with band energies (10 atoms, 49 k-points, bands at 49 k-points): 19 s on 4 vCPUs (AMD EPYC).", "Together these used 7.6 vCPU-minutes."]}}